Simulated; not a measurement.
{"formula": "UPdGe", "space_group": "Pnma", "property": "altermagnetism and spin splitting", "method": {"name": "r²SCAN", "program": "dft", "known_error": "Its classing of a given order agreed with a second analysis for all 137 antiferromagnets in our tests, so it is as sure as the calculated order and structure."}, "notes": ["These values belong to the calculated collinear order, which may well not be the real one, and another order would have others.", "The values leave out spin–orbit coupling.", "The remaining notes are on the crystal's structure and ground state.", "A partly filled 5f shell has several states in r²SCAN, and a calculation can end in one that is up to 0.1 eV per atom above the lowest, with another gap and another ranking of the magnetic orders. In our tests, r²SCAN's volumes for metals with moments on uranium ran from 4% too small to 7% too large.", "The moments on uranium are the spins alone, without the orbital moment, which opposes the spin and is usually as large or larger. The real moments on uranium, and their order, may be quite different, and in many such metals they vanish.", "DFT can miss strong correlation in the 5f bands of uranium, so the real states at the Fermi level may be quite different.", "r²SCAN can give a metal moments that are too large, or that the real one lacks, and can choose the wrong order."], "structure": {"cell": {"a": 7.169, "b": 4.5, "c": 7.495}, "sites": [["U", "4c", 0.0065, 0.25, 0.2184], ["Pd", "4c", 0.2931, 0.25, 0.9224], ["Ge", "4c", 0.2094, 0.25, 0.5881]], "relaxed_in": "r²SCAN", "starting_structure": "a calculated one from the Materials Project"}, "values": {"is_altermagnet": false, "largest_spin_moment_within_a_sphere_μB": 2.38, "best_other_order_less_best_altermagnet_meV_per_magnetic_atom": -120}, "ground_state": {"method": "r²SCAN", "program": "dft", "energy_above_hull_meV_per_atom": 0, "magnetic_order": "antiferromagnetic"}, "notes_on_the_results": {"notes": ["In the calculated order, spins are parallel out to 3.62 Å, and opposed in all of the U–U pairs at 3.97 Å and in none at 4.50 Å. The real crystal's pattern can be another.", "It isn't an altermagnet, since an inversion takes one spin's atoms to the other's, which makes the two spins' bands the same at every k-point. Of the orders that were searched, the best altermagnet lies 120 meV per U higher. That compares the best order of each sort on the structure and k-points of the search's rougher runs, and so leaves out what each gains by relaxing."]}}